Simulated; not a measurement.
{"formula": "La4CoBi", "space_group": "C2/m", "property": "relaxed structure and formation energy", "method": {"name": "r²SCAN", "program": "our DFT code", "known_error": "On alloys and other crystals with few anions or none in our tests, it missed measured formation enthalpies by 0.05 eV per atom and volumes by 1.5% on average. Its competing phases and elements may have used any of our builds. Put on one zero, their energies agreed within 0.13 meV per atom in nine of ten, but about one magnetic run in fifty ended in another state."}, "notes": ["The values with spin–orbit coupling rest on a further run, with no atom moved. All the others leave it out. In our tests on six compounds, our DFT code and VASP differed by 0.01 eV per atom on average in the coupling's effect on the formation energy.", "The hull is built from a list of measured and predicted phases of these elements, in the same method. Most of those were relaxed by a learned potential and then loosely by DFT, which in a few left the potential's cell as it was.", "In our tests the cohesive energies of 22 transition metals missed by 0.4 eV per atom on average, and a compound carries its elements' errors in proportion.", "Without spin–orbit coupling, which lowers free atoms of Tl, Pb, Bi and Po, the cohesive energy is too high.", "The states at the Fermi level are averaged over about 0.1 eV.", "A label such as La1 counts that element's sites, in the structure's order.", "The formation energy is relative to double hcp La, ferromagnetic fcc Co (lower in r²SCAN than its usual form) and rhombohedral Bi.", "Our list of phases has no other structure of this formula, so none was compared.", "r²SCAN puts the magnetic metals Cr, Fe and Co too low in energy beside many of their compounds, so one that has been made can seem unstable, most of all where that element is among its competing phases. In our tests, the formation energies of CoSb, Co₂P, Zr₂Co, HfCo₂, FeGe, FeSi and Cr₃Si lay about 0.1 to 0.2 eV per atom above measured ones, but those of Pt's alloys with Cr or Fe (CrPt₃, FePt, FePt₃ and Fe₃Pt) lay about as far below."], "structure": {"cell": {"a": 17.087, "b": 7.124, "c": 6.379, "beta": 107.26}, "sites": [["La", "4g", 0, 0.2478, 0], ["La", "4i", 0.2992, 0, 0.8154], ["La", "8j", 0.1143, 0.2491, 0.5931], ["Co", "4i", 0.4655, 0, 0.656], ["Bi", "4i", 0.1941, 0, 0.2099]], "relaxed_in": "r²SCAN", "before_relaxation": {"source": "a calculated one from the Alexandria database", "space_group": "C2/m", "cell": {"a": 17.133, "b": 7.178, "c": 6.336, "beta": 107.6}, "sites": [["La", "4g", 0, 0.2457, 0], ["La", "4i", 0.3028, 0, 0.8159], ["La", "8j", 0.116, 0.2487, 0.5999], ["Co", "4i", 0.4674, 0, 0.6614], ["Bi", "4i", 0.194, 0, 0.2084]]}}, "values": {"formation_energy_eV_per_atom": -0.41, "energy_above_hull_meV_per_atom": 88, "cohesive_energy_eV_per_atom": 4.2, "band_gap_eV": 0.0, "states_at_fermi_level_per_eV_per_atom": 0.94, "unenhanced_sommerfeld_coefficient_mJ_per_K2_per_mol_of_atoms": 2.22, "density_g_per_cm3": 7.38, "volume_Å3_per_atom": 30.9, "magnetic_order": "none", "formation_energy_with_spin_orbit_eV_per_atom": -0.397, "band_gap_with_spin_orbit_eV": 0.0, "states_at_fermi_level_with_spin_orbit_per_eV_per_atom": 0.94, "dimensions_of_bonding": 3, "is_polar": false, "nearest_neighbours_Å": {"La–Co": 2.51, "La–Bi": 3.5}, "neighbours": {"La1": "2 Co at 2.76 Å (99° apart), 8 La at 3.53 to 3.74 Å and 2 Bi at 3.64 Å", "La2": "1 Co at 3.29 Å, 4 Bi (1 at 3.50, 2 at 3.57 and 1 at 3.75 Å) and 8 La at 3.53 to 4.04 Å", "La3": "2 Co at 2.51 and 3.23 Å, 8 La at 3.53 to 4.04 Å and 3 Bi (1 at 3.60, 1 at 3.61 and 1 at 4.16 Å)", "Co": "7 La (4 at 2.51 to 2.76 and 3 at 3.23 to 3.29 Å) and 1 Co at 2.60 Å", "Bi": "12 La at 3.50 to 4.16 Å"}, "lowest_mixture_of_other_formulas": [{"formula": "La5CoBi2", "space_group": "Pbam", "share_of_atoms": 0.444, "formation_energy_eV_per_atom": -0.719, "structure_is_from": "Alexandria"}, {"formula": "La4Co", "space_group": "I4_1/amd", "share_of_atoms": 0.278, "formation_energy_eV_per_atom": -0.05, "structure_is_from": "Alexandria"}, {"formula": "La3CoBi", "space_group": "Pnma", "share_of_atoms": 0.278, "formation_energy_eV_per_atom": -0.593, "structure_is_by_analogy": true}], "energy_above_that_mixture_meV_per_atom": 88}, "notes_on_the_results": {"notes": ["DFT reaches this structure both by itself and after a learned potential has taken the relaxation's first steps. No distortion of lower symmetry was looked for, except any that an order of spins or orbitals brings, so the crystal may be unstable against one.", "No lower state came from starting with parallel or opposed spins."]}, "run_times": {"relaxation_and_ground_state": ["The learned potential PET-OMat, first guess at the structure, which DFT may not use (12 atoms): 11 s on 4 vCPUs (AMD EPYC).", "Our DFT code, r²SCAN single point, 4 runs (12 atoms): from 28 s (120 k-points, light settings) to 82 s (32 k-points, spin-polarised) on 4 vCPUs (AMD EPYC), summing to 3.1 min.", "Our DFT code, r²SCAN single point, 14 runs: from 18 s (12 atoms, 120 k-points, spin-polarised, light settings) to 74 s (24 atoms, 64 k-points, spin-polarised, light settings) on 16 vCPUs (AMD EPYC), summing to 10 min.", "Our DFT code, r²SCAN relaxation, 3 runs (12 atoms): from 27 s (120 k-points, 6 steps) to 51 s (48 k-points, spin-polarised, 6 steps) on 16 vCPUs (AMD EPYC), summing to 1.8 min.", "Our DFT code, r²SCAN single point with band energies (12 atoms, 120 k-points, bands at 164 k-points): 22 s on 16 vCPUs (AMD EPYC).", "Our DFT code, r²SCAN single point with density of states (12 atoms, 48 k-points, 384-point k-mesh for the density of states): 18 s on 16 vCPUs (AMD EPYC).", "Our DFT code, r²SCAN+SOC single point with density of states (12 atoms, 48 k-points, 384-point k-mesh for the density of states): 90 s on 16 vCPUs (AMD EPYC).", "Together these used 4.0 vCPU-hours."]}}